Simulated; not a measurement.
{"formula": "CsAgInF6", "space_group": "Imma", "property": "band gap", "method": {"name": "HSE06, without phonons or spin–orbit coupling", "program": "dft", "known_error": "We have no test on such magnets, and in our tests on 44 magnetic insulators of 3d metals HSE06 missed the measured gap by 0.7 eV on average."}, "notes": ["HSE06 with spin–orbit coupling isn't set up here for magnets.", "Spin–orbit coupling, which is left out, may change this gap.", "Coordinates of k are in the reciprocal axes of the conventional cell.", "The remaining notes are on the crystal's structure and ground state.", "r²SCAN can choose the wrong magnetic order, or give one to a crystal that really has none."], "caution": "The crystal's structure or ground state is in some doubt; see the notes after the results.", "values": {"band_gap_eV": 2.61, "gap_type": "indirect", "valence_top_at": "Γ", "conduction_bottom_at": "zone-boundary point k = (0.5, 0, 0.5)", "least_direct_gap_eV": 2.66, "least_direct_gap_at": "zone-boundary point k = (0.5, 0, 0.5)", "band_gap_with_spin_orbit_eV": null, "sizes_of_the_largest_moments_within_atomic_spheres_μB": {"Ag": 0.61}}, "structure": {"cell": {"a": 7.544, "b": 8.098, "c": 11.085}, "sites": [["Cs", "4e", 0, 0.25, 0.6425], ["Ag", "4c", 0.25, 0.25, 0.25], ["In", "4a", 0, 0, 0], ["F", "4e", 0, 0.25, 0.3218], ["F", "4e", 0, 0.25, 0.9526], ["F", "16j", 0.196, 0.0272, 0.1278]], "relaxed_in": "r²SCAN", "starting_structure": "a calculated one from the Materials Project"}, "ground_state": {"method": "r²SCAN", "program": "dft", "energy_above_hull_meV_per_atom": 36, "band_gap_eV": 0.79, "magnetic_order": "antiferromagnetic"}, "notes_on_the_results": {"notes": ["The remaining notes are on the crystal's structure and ground state.", "Started from a learned potential's guess instead, DFT relaxes the crystal into another form, with space group C2/c and 18.80 Å³ per atom, which is 5 meV per atom lower."]}, "run_times": {"this_property": ["HSE06 single point with band energies (18 atoms, 3×3×3 k-mesh, bands at 5 k-points, spin-polarised): 92 s on 16 vCPUs (Intel Xeon)."]}}